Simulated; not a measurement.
{"series": "Core levels after a step on α-cristobalite SiO₂(101) with 4.9 single silanols per nm²: a precursor of Al binds at O–H and loses Me as CH₄", "what_changes": "the rest of the precursor", "about": "These values are gathered from the members' own records, and the series may have further members that aren't given here. A pair of members is compared in the methods that have both. The methods disagree on it if two put it in opposite orders, each by more than any stated margin, and it's otherwise too close to tell if one is within that margin. Signs are counted likewise. A percentage is null where the mean size is within the margin. Agreement between methods doesn't show that they're right.", "quantities": [{"quantity": "Al 2p3/2 binding energy from the clean face's vacuum level, in eV", "methods_and_checks": ["Plane-wave PAW DFT in VASP 6.6.1, as the difference of total energies with and without a core hole, corrected on a surface for the hole's periodic images. Each functional takes the same structure, which r²SCAN+rVV10 in our DFT code relaxed, mostly from a learned potential's proposal. Each element's binding energies are tied to one measured line, so the functionals' agreement on their size shows little, and it's their changes between members that test them. The runs have a frozen core, and on our test molecules r²SCAN's 2p shifts of Al, Si, P and S were on average 6 to 7% larger than all-electron PySCF's, by up to 0.6 eV, and some metals' were off by as large a share or more. A small shift whose initial- and final-state parts nearly cancel can be off by a larger one. A member with unlike atoms of an element gives the sort that its note names. Unless the quantity names an element, that atom can be of another element from one member to the next, as the one that binds comes first. Outside metals each face has its own zero, its vacuum level, so a change of binding energy between faces includes that of their potentials, and spectra wouldn't show it as it stands. Members can differ in their site and coverage, and their own records have the known errors."], "members": [{"member": "AlMe₂(OiPr) monomer", "note": "2p3/2 of Al in C4H10AlO, bonded to O and C, and to 2 O of the surface; its sort is unchecked against measurements", "r²SCAN": 79.44, "HSE06": 79.42, "PBEsol": 79.3}, {"member": "AlMe₂Cl monomer", "note": "2p3/2 of Al in CH3AlCl, bonded to C and Cl, and to 2 O of the surface; its sort is unchecked against measurements", "r²SCAN": 80.03, "HSE06": 80.0, "PBEsol": 79.85}], "agreement": {"margin": 0.1, "all methods": {"on_each_member's_sign": {"agree": 2, "disagree": 0}, "on_each_pair's_order": {"agree": 1, "disagree": 0}}, "HSE06 against r²SCAN": {"on_each_member's_sign": {"agree": 2, "disagree": 0}, "on_each_pair's_order": {"agree": 1, "disagree": 0}, "mean_difference": -0.025, "mean_absolute_difference_as_percent_of_the_mean_size": 0.0, "mean_absolute_difference_in_changes_between_members_as_percent_of_their_mean_size": 1.7}, "PBEsol against r²SCAN": {"on_each_member's_sign": {"agree": 2, "disagree": 0}, "on_each_pair's_order": {"agree": 1, "disagree": 0}, "mean_difference": -0.16, "mean_absolute_difference_as_percent_of_the_mean_size": 0.2, "mean_absolute_difference_in_changes_between_members_as_percent_of_their_mean_size": 6.8}}}, {"quantity": "C 1s binding energy from the clean face's vacuum level, in eV", "methods_and_checks": ["Plane-wave PAW DFT in VASP 6.6.1, as the difference of total energies with and without a core hole, corrected on a surface for the hole's periodic images. Each functional takes the same structure, which r²SCAN+rVV10 in our DFT code relaxed, mostly from a learned potential's proposal. Each element's binding energies are tied to one measured line, so the functionals' agreement on their size shows little, and it's their changes between members that test them. The runs have a frozen core, and on our test molecules r²SCAN's 2p shifts of Al, Si, P and S were on average 6 to 7% larger than all-electron PySCF's, by up to 0.6 eV, and some metals' were off by as large a share or more. A small shift whose initial- and final-state parts nearly cancel can be off by a larger one. A member with unlike atoms of an element gives the sort that its note names. Unless the quantity names an element, that atom can be of another element from one member to the next, as the one that binds comes first. Outside metals each face has its own zero, its vacuum level, so a change of binding energy between faces includes that of their potentials, and spectra wouldn't show it as it stands. Members can differ in their site and coverage, and their own records have the known errors."], "members": [{"member": "AlMe₂(OiPr) monomer", "note": "1s of C in C4H10AlO, bonded to H, O and 2 C; its sort is unchecked against measurements", "r²SCAN": 291.72, "HSE06": 291.77, "PBEsol": 291.74}, {"member": "AlMe₂Cl monomer", "note": "1s of C in CH3AlCl, bonded to 3 H and Al; its sort is unchecked against measurements", "r²SCAN": 289.27, "HSE06": 289.31, "PBEsol": 289.35}], "agreement": {"margin": 0.1, "all methods": {"on_each_member's_sign": {"agree": 2, "disagree": 0}, "on_each_pair's_order": {"agree": 1, "disagree": 0}}, "HSE06 against r²SCAN": {"on_each_member's_sign": {"agree": 2, "disagree": 0}, "on_each_pair's_order": {"agree": 1, "disagree": 0}, "mean_difference": 0.045, "mean_absolute_difference_as_percent_of_the_mean_size": 0.0, "mean_absolute_difference_in_changes_between_members_as_percent_of_their_mean_size": 0.4}, "PBEsol against r²SCAN": {"on_each_member's_sign": {"agree": 2, "disagree": 0}, "on_each_pair's_order": {"agree": 1, "disagree": 0}, "mean_difference": 0.05, "mean_absolute_difference_as_percent_of_the_mean_size": 0.0, "mean_absolute_difference_in_changes_between_members_as_percent_of_their_mean_size": 2.4}}}, {"quantity": "shift from the substrate's own line, of a surface atom that the species has changed, in eV", "methods_and_checks": ["Plane-wave PAW DFT in VASP 6.6.1, as the difference of total energies with and without a core hole, corrected on a surface for the hole's periodic images. Each functional takes the same structure, which r²SCAN+rVV10 in our DFT code relaxed, mostly from a learned potential's proposal. Each element's binding energies are tied to one measured line, so the functionals' agreement on their size shows little, and it's their changes between members that test them. The runs have a frozen core, and on our test molecules r²SCAN's 2p shifts of Al, Si, P and S were on average 6 to 7% larger than all-electron PySCF's, by up to 0.6 eV, and some metals' were off by as large a share or more. A small shift whose initial- and final-state parts nearly cancel can be off by a larger one. A member with unlike atoms of an element gives the sort that its note names. Unless the quantity names an element, that atom can be of another element from one member to the next, as the one that binds comes first. Outside metals each face has its own zero, its vacuum level, so a change of binding energy between faces includes that of their potentials, and spectra wouldn't show it as it stands. Members can differ in their site and coverage, and their own records have the known errors."], "members": [{"member": "AlMe₂(OiPr) monomer", "note": "1s of surface O bonded to Si, and to Al of the species; its sort is unchecked against measurements", "r²SCAN": -1.23, "HSE06": -1.25, "PBEsol": -1.18}, {"member": "AlMe₂Cl monomer", "note": "1s of surface O bonded to Si, and to Al of the species; its sort is unchecked against measurements", "r²SCAN": -1.09, "HSE06": -1.12, "PBEsol": -1.05}], "agreement": {"margin": 0.1, "all methods": {"on_each_member's_sign": {"agree": 2, "disagree": 0}, "on_each_pair's_order": {"agree": 1, "disagree": 0}}, "HSE06 against r²SCAN": {"on_each_member's_sign": {"agree": 2, "disagree": 0}, "on_each_pair's_order": {"agree": 1, "disagree": 0}, "mean_difference": -0.025, "mean_absolute_difference_as_percent_of_the_mean_size": 2.2, "mean_absolute_difference_in_changes_between_members_as_percent_of_their_mean_size": 7.1}, "PBEsol against r²SCAN": {"on_each_member's_sign": {"agree": 2, "disagree": 0}, "on_each_pair's_order": {"agree": 1, "disagree": 0}, "mean_difference": 0.045, "mean_absolute_difference_as_percent_of_the_mean_size": 3.9, "mean_absolute_difference_in_changes_between_members_as_percent_of_their_mean_size": 7.1}}}]}